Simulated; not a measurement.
{"formula": "Y7Cu3Te12", "space_group": "P1", "property": "spin–orbit splittings at the band edges", "method": {"name": "r²SCAN with spin–orbit coupling", "program": "our DFT code", "known_error": "In our tests on 11 semiconductors with no atom heavier than tellurium, r²SCAN's split-off energies were typically 5% under the measured ones (in Carrier and Wei, arXiv:cond-mat/0403409), while its gaps are usually too narrow, and its spin splittings have had only one test against measurement (Sakano et al., arXiv:1205.3005)."}, "notes": ["The bands, and so the gap, were made self-consistent with spin–orbit coupling, with no atom moved.", "Coordinates of k are in the reciprocal axes of the conventional cell.", "The remaining notes are on the crystal's structure and ground state.", "r²SCAN+rVV10 puts Cu's and Ag's filled d levels too high, so such a compound's gap is typically 0.6 to 1.1 eV too narrow, and can close.", "With spin–orbit coupling a gap in r²SCAN+rVV10 is usually too narrow, so it needn't be nearer the real one than the gap without."], "caution": "The crystal's structure or ground state is in some doubt; see the notes after the results.", "structure": {"cell": {"a": 7.477, "b": 7.476, "c": 14.15, "alpha": 84.99, "beta": 79.92, "gamma": 59.98}, "sites": [["Y", "1a", 0, 0, 0], ["Y", "1a", 0.0856, 0.6687, 0.7438], ["Y", "1a", 0.1711, 0.3396, 0.4915], ["Y", "1a", 0.3275, 0.3332, 0.9998], ["Y", "1a", 0.498, 0.6656, 0.4915], ["Y", "1a", 0.6685, 0.6724, 0.9999], ["Y", "1a", 0.8414, 0.9957, 0.491], ["Cu", "1a", 0.5564, 0.3355, 0.3256], ["Cu", "1a", 0.6069, -0.0002, 0.175], ["Cu", "1a", 0.9429, 0.3344, 0.1748], ["Te", "1a", 0.0385, 0.3351, 0.8715], ["Te", "1a", 0.1268, 0.0032, 0.6211], ["Te", "1a", 0.2093, 0.671, 0.3616], ["Te", "1a", 0.2885, -0.0044, 0.1314], ["Te", "1a", 0.3765, 0.6658, 0.8727], ["Te", "1a", 0.4631, 0.3307, 0.6218], ["Te", "1a", 0.545, 0.9966, 0.3644], ["Te", "1a", 0.6162, 0.3409, 0.1301], ["Te", "1a", 0.7082, 0.0043, 0.8715], ["Te", "1a", 0.7909, 0.6677, 0.6212], ["Te", "1a", 0.8829, 0.3336, 0.3643], ["Te", "1a", 0.9607, 0.6682, 0.1326]], "relaxed_in": "r²SCAN+rVV10", "starting_structure": "a calculated one from the Materials Project"}, "values": {"r²SCAN_gap_without_the_coupling_eV": 0.69, "r²SCAN_gap_with_the_coupling_eV": 0.44, "valence_top_at": "Γ", "conduction_bottom_at": "zone-boundary point k = (0.5, 0, 0)", "valence_spin_splitting_meV": 0, "valence_spin_splitting_coefficient_α_eV_Å": 0.14, "conduction_spin_splitting_meV": 0, "conduction_spin_splitting_coefficient_α_eV_Å": "under 0.05"}, "ground_state": {"method": "r²SCAN+rVV10", "program": "our DFT code", "energy_above_hull_meV_per_atom": 15, "magnetic_order": "none"}, "notes_on_the_results": {"notes": ["Without the coupling, the valence edge at Γ has three levels within 26 meV. With it, the second pair of levels there lies 23 meV lower than the first, and the third 543 meV lower. The closest fit to one threefold level has a split-off energy of 532 meV. That doesn't count as a value, since without the coupling another level lies 463 meV lower, and the coupling here may be strong enough to mingle the two.", "Without the coupling, the conduction edge isn't a threefold level that lies clear of the other bands, so it gets no split-off energy.", "Spins at the valence edge: the band's two branches lie within 1 meV of each other. Near Γ they part by 2αk, with a linear coefficient α of 0.14 eV Å roughly along [3 1 1], 0.06 roughly along [2 −3 0], and next to nothing at right angles to both. The spins keep mostly to one axis, roughly along [1 −1 0]. Their component along it makes up 96% of their squared length, with each direction of k weighted by its splitting squared. But the spin–orbit field that splits the branches keeps less to one axis than the spins do, since they follow it more fully along some axes than along others. The field's share, which is the largest α² over the sum of α² along α's three principal axes, is 86%, and counts as the overall share. Rashba's pattern makes up 66% of the spins' squared length, with the same weights.", "Spins at the conduction edge: the band's two branches lie within 1 meV of each other. Near the zone-boundary point k = (0.5, 0, 0) they have no splitting that is linear in k, or one with a coefficient under 0.05 eV Å. The fit gives about 0.008, which is too small to be resolved here.", "The remaining notes are on the crystal's structure and ground state.", "An estimate puts this formula's other structure higher. It rests on a stored DFT result in VASP's r²SCAN+rVV10, shifted by a fit to the scale of our DFT code's r²SCAN+rVV10. Only the shift depends on a structure that a learned potential relaxed.", "The ground state's band edges weren't searched for again with spin–orbit coupling, so its gap with that may be too wide."]}, "run_times": {"this_property": ["Our DFT code, r²SCAN single point (22 atoms, 18 k-points): 46 s on 4 vCPUs (Intel Xeon 6975P-C).", "Our DFT code, r²SCAN single point (22 atoms, 75 k-points): 4 s on one H100 GPU.", "Our DFT code, r²SCAN single point with band energies (22 atoms, 40 k-points, bands at 145 k-points): 61 s on 16 vCPUs (AMD EPYC 9R45).", "Our DFT code, r²SCAN single point with band energies, 2 runs (22 atoms, 40 k-points): 2.8 min (bands at 34 k-points) and 6.5 min (bands at 83 k-points) on 4 vCPUs (Intel Xeon).", "Our DFT code, r²SCAN+SOC single point with band energies (22 atoms, 24 k-points, with a search for the band edges over many further k-points): 4.1 min on 16 vCPUs (AMD EPYC).", "Together these used 2.0 vCPU-hours and 4 s of an H100."]}}